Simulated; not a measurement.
{"formula": "YZnSn", "space_group": "P6_3/mmc", "property": "plasma frequency and Fermi velocity", "method": {"name": "r²SCAN", "program": "The DFT code and BoltzTraP2 26.3.1", "known_error": "In our tests on 28 metals, its plasma frequencies missed the measured ones by 13% in the median and were mostly too high, most of all in the magnets Fe and FeSn, at 1.7 and 2.6 times the measured."}, "notes": ["BoltzTraP2 interpolated the bands from 192 irreducible k-points. The sums over the Fermi surface are at 300 K, without spin–orbit coupling. The plasma frequency is Drude's, unscreened. All electrons are taken to have one mean free path λ, which isn't calculated. Correlations that make electrons heavier are left out."], "values": {"plasma_frequency_eV": 2.21, "rms_fermi_velocity_1e5_m_per_s": 5.32, "resistivity_times_mean_free_path_1e-16_ohm_m2": 55.9, "lowest_plasma_frequency_eV": 1.71, "highest_plasma_frequency_eV": 2.42, "resistivity_times_mean_free_path_along_best_axis_1e-16_ohm_m2": 48.0, "resistivity_times_mean_free_path_along_worst_axis_1e-16_ohm_m2": 83.7}, "structure": {"cell": {"a": 4.454, "c": 16.166}, "sites": [["Y", "2a", 0, 0, 0], ["Y", "2b", 0, 0, 0.25], ["Zn", "4f", "1/3", "2/3", 0.1611], ["Sn", "4f", "1/3", "2/3", 0.6145]], "relaxed_in": "r²SCAN", "starting_structure": "a calculated one from the Materials Project"}, "ground_state": {"method": "r²SCAN", "program": "dft", "energy_above_hull_meV_per_atom": 0, "magnetic_order": "none"}, "notes_on_the_results": {"notes": ["The plasma frequency is 2.42 eV in the ab plane and 1.71 along c, with a root mean square of 2.21.", "The resistivity times λ is 48.0 × 10⁻¹⁶ Ω m² in the ab plane and 83.7 along c, with a harmonic mean of 55.9."]}, "run_times": {"this_property": ["r²SCAN single point with band energies (12 atoms, 243 k-points, bands at 32 k-points): 19 s on 4 vCPUs (AMD EPYC).", "r²SCAN single point with band energies, 4 runs (12 atoms, 243 k-points): from 10 s (bands at 81 k-points) to 21 s (bands at 320 k-points) on 16 vCPUs (AMD EPYC), summing to 65 s.", "BoltzTraP2, band interpolation and Boltzmann transport, 3 runs (12 atoms): from 3 s (6 bands, 32 irreducible k-points) to 4 s (8 bands, 192 irreducible k-points) on 4 vCPUs (Intel Xeon), summing to 11 s.", "Together these used 19 vCPU-minutes."]}}